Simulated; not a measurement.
{"series": "F going under Co(0001)", "what_changes": "the coverage", "about": "These values are gathered from the members' own records, and the series may have further members that aren't given here. A pair of members is compared in the methods that have both. The methods disagree on it if two put it in opposite orders, each by more than any stated margin, and it's otherwise too close to tell if one is within that margin. Signs are counted likewise. A percentage is null where the mean size is within the margin. Agreement between methods doesn't show that they're right.", "quantities": [{"quantity": "the deep state's energy over that on the face, in eV", "methods_and_checks": ["Plane-wave PAW DFT in VASP 6.6.1, with its usual datasets at 450 eV. rev-vdW-DF2 made the structures, from the proposals of the learned potential PET-MAD. RPBE, BEEF-vdW and r²SCAN+rVV10 are single points on those, with all lengths scaled to each one's own lattice. The face is an ideal one, in a small cell with no other defect, and energies are electronic unless they say otherwise. The shallow zone is the first 2 to 3 Å under the face, and the deep one the next as many. The values are for one atom going under, while any others stay on the face. Our check against measurements, mostly quoted ones, had only lone atoms in pure metals, with no halogen and only two on a lattice site. It added the interstitials' zero-point energies. For the deepest H's energy against the enthalpy of solution in the bulk, in 14 cases (H), rev-vdW-DF2 was off by a mean 0.11 eV (24% of their mean size), and by 21% in the changes between them, which met our mark. The first figure is 42% in RPBE, 52% in BEEF-vdW and 23% in r²SCAN+rVV10. For the face's state against the deepest, beside the enthalpy of segregation, in 15 cases (C, S, Si and H), rev-vdW-DF2 was off by a mean 0.29 eV (23% of their mean size), and by 56% in the changes between them, which missed our mark. The first figure is 25% in RPBE, 25% in BEEF-vdW and 30% in r²SCAN+rVV10. Those on a lattice site were off by 0.70 eV (50%) and 0.75 eV (79%), against measurements that we had marked beforehand as weak. For the barriers against measured ones, most of which are of diffusion in the bulk and were set beside the inner hop's, in 15 cases (C, H, N and O), rev-vdW-DF2 was off by a mean 0.24 eV (18% of their mean size), and by 34% in the changes between them, which missed our mark. The first figure is 17% in RPBE, 19% in BEEF-vdW and 19% in r²SCAN+rVV10."], "members": [{"member": "2.1 on each nm²", "rev-vdW-DF2": 4.65, "RPBE": 4.52, "BEEF-vdW": 4.54, "r²SCAN+rVV10": 4.37}, {"member": "4.2 on each nm²", "note": "The state on the face isn't the lowest that was found. A structure with a further guest on another site lies 0.09 eV lower, in rev-vdW-DF2 on the structures' mesh, and such structures weren't sought for themselves. The shallow state isn't the lowest that was found. A structure with one of the film's atoms moved by over 1.5 Å lies 0.94 eV lower, in rev-vdW-DF2 on the structures' mesh, and such structures weren't sought for themselves.", "rev-vdW-DF2": 4.62, "RPBE": 4.47, "BEEF-vdW": 4.49, "r²SCAN+rVV10": 4.2}, {"member": "10.5 on each nm²", "note": "The state on the face isn't the lowest that was found. A structure with a further guest on another site lies 0.11 eV lower, in rev-vdW-DF2 on the structures' mesh, and such structures weren't sought for themselves. The deep state isn't the lowest that was found. A structure with one of the film's atoms moved by over 1.5 Å lies 0.36 eV lower, in rev-vdW-DF2 on the structures' mesh, and such structures weren't sought for themselves. ", "rev-vdW-DF2": 4.2, "RPBE": 3.95, "BEEF-vdW": 3.98, "r²SCAN+rVV10": 3.84}], "agreement": {"margin": 0.05, "all methods": {"on_each_member's_sign": {"agree": 3, "disagree": 0}, "on_each_pair's_order": {"agree": 2, "disagree": 0, "too_close_to_tell": 1}}, "RPBE against rev-vdW-DF2": {"on_each_member's_sign": {"agree": 3, "disagree": 0}, "on_each_pair's_order": {"agree": 2, "disagree": 0, "too_close_to_tell": 1}, "mean_difference": -0.177, "mean_absolute_difference_as_percent_of_the_mean_size": 3.9, "mean_absolute_difference_in_changes_between_members_as_percent_of_their_mean_size": 26.7}, "BEEF-vdW against rev-vdW-DF2": {"on_each_member's_sign": {"agree": 3, "disagree": 0}, "on_each_pair's_order": {"agree": 2, "disagree": 0, "too_close_to_tell": 1}, "mean_difference": -0.153, "mean_absolute_difference_as_percent_of_the_mean_size": 3.4, "mean_absolute_difference_in_changes_between_members_as_percent_of_their_mean_size": 24.4}, "r²SCAN+rVV10 against rev-vdW-DF2": {"on_each_member's_sign": {"agree": 3, "disagree": 0}, "on_each_pair's_order": {"agree": 2, "disagree": 0, "too_close_to_tell": 1}, "mean_difference": -0.353, "mean_absolute_difference_as_percent_of_the_mean_size": 7.9, "mean_absolute_difference_in_changes_between_members_as_percent_of_their_mean_size": 31.1}}}]}